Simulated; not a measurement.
{"series": "GaN with 20 Sc on cation sites, in a cell of 48 formula units, as a film", "what_changes": "the strain", "about": "These values are gathered from the members' own records, and the series may have further members that aren't given here. A pair of members is compared in the methods that have both. The methods disagree on it if two put it in opposite orders, each by more than any stated margin, and it's otherwise too close to tell if one is within that margin. Signs are counted likewise. A percentage is null where the mean size is within the margin. Agreement between methods doesn't show that they're right.", "quantities": [{"quantity": "the wurtzite phase's gap, in eV", "methods_and_checks": ["DFT, from structures that the learned potential PET-MAD proposed. Each semilocal functional has its own relaxations, and any other method is a single point on those of r²SCAN+rVV10. A film is a bulk cell, strained from its own composition's stress-free wurtzite phase. The gap counts a defect's level. The nearest checks against measurements follow. The HSE06 gap, against AlScN, AlBN, AlYN and ZnMgO films: 12% off on 13 values (mark 10%); the changes are 39% off; 7 of 8 go the right way. This missed our marks."], "members": [{"member": "-3%", "r²SCAN+rVV10": 3.23, "r²SCAN": 3.23, "PBEsol": 2.77, "LDA": 2.95, "HSE06": 4.05}, {"member": "-2%", "r²SCAN+rVV10": 3.22, "r²SCAN": 3.23, "PBEsol": 2.77, "LDA": 2.95, "HSE06": 4.04}, {"member": "-1%", "r²SCAN+rVV10": 3.16, "r²SCAN": 3.17, "PBEsol": 2.72, "LDA": 2.89, "HSE06": 3.97}, {"member": "0%", "r²SCAN+rVV10": 3.02, "r²SCAN": 3.04, "PBEsol": 2.58, "LDA": 2.76, "HSE06": 3.82}, {"member": "1%", "r²SCAN+rVV10": 2.86, "r²SCAN": 2.88, "PBEsol": 2.43, "LDA": 2.6, "HSE06": 3.65}, {"member": "2%", "r²SCAN+rVV10": 2.69, "r²SCAN": 2.72, "PBEsol": 2.26, "LDA": 2.42, "HSE06": 3.47}, {"member": "3%", "r²SCAN+rVV10": 2.5, "r²SCAN": 2.53, "PBEsol": 2.07, "LDA": 2.22, "HSE06": 3.27}], "agreement": {"margin": 0.03, "all methods": {"on_each_member's_sign": {"agree": 7, "disagree": 0}, "on_each_pair's_order": {"agree": 20, "disagree": 0, "too_close_to_tell": 1}}, "r²SCAN against r²SCAN+rVV10": {"on_each_member's_sign": {"agree": 7, "disagree": 0}, "on_each_pair's_order": {"agree": 20, "disagree": 0, "too_close_to_tell": 1}, "mean_difference": 0.0171, "mean_absolute_difference_as_percent_of_the_mean_size": 0.6, "mean_absolute_difference_in_changes_between_members_as_percent_of_their_mean_size": 3.9}, "PBEsol against r²SCAN+rVV10": {"on_each_member's_sign": {"agree": 7, "disagree": 0}, "on_each_pair's_order": {"agree": 20, "disagree": 0, "too_close_to_tell": 1}, "mean_difference": -0.44, "mean_absolute_difference_as_percent_of_the_mean_size": 14.9, "mean_absolute_difference_in_changes_between_members_as_percent_of_their_mean_size": 3.9}, "LDA against r²SCAN+rVV10": {"on_each_member's_sign": {"agree": 7, "disagree": 0}, "on_each_pair's_order": {"agree": 20, "disagree": 0, "too_close_to_tell": 1}, "mean_difference": -0.27, "mean_absolute_difference_as_percent_of_the_mean_size": 9.1, "mean_absolute_difference_in_changes_between_members_as_percent_of_their_mean_size": 2.8}, "HSE06 against r²SCAN+rVV10": {"on_each_member's_sign": {"agree": 7, "disagree": 0}, "on_each_pair's_order": {"agree": 20, "disagree": 0, "too_close_to_tell": 1}, "mean_difference": 0.799, "mean_absolute_difference_as_percent_of_the_mean_size": 27.0, "mean_absolute_difference_in_changes_between_members_as_percent_of_their_mean_size": 7.0}}}, {"quantity": "the barrier to uniform reversal by the layered hexagonal structure, in meV per formula unit", "methods_and_checks": ["DFT, from structures that the learned potential PET-MAD proposed. Each semilocal functional has its own relaxations, and any other method is a single point on those of r²SCAN+rVV10. A film is a bulk cell, strained from its own composition's stress-free wurtzite phase. A barrier is its top over the starting state, so it leaves out the larger climb from any lower structure on the way. Barriers have no measured values. The nearest checks against measurements follow, for r²SCAN+rVV10. The steepest slope of a uniform reversal's energy against its polarisation, in stress-free cells, against alloy films' coercive fields: 4.0 times as large on 9 values (mark 50%). This missed our marks. In clamped AlScN it's 6 times. Films switch by nuclei and moving walls. That slope's relative changes, against those of coercive fields: the changes are 39% off; 12 of 14 go the right way. This met our marks."], "members": [{"member": "-3%", "r²SCAN+rVV10": 464.6, "r²SCAN": 459.2, "PBEsol": 441.7, "LDA": 455.7, "HSE06": 465.5}, {"member": "-2%", "r²SCAN+rVV10": 389.4, "r²SCAN": 392.1, "PBEsol": 369.0, "LDA": 378.7, "HSE06": 396.3}, {"member": "-1%", "r²SCAN+rVV10": 319.6, "r²SCAN": 325.8, "PBEsol": 300.7, "LDA": 306.1, "HSE06": 329.0}, {"member": "0%", "r²SCAN+rVV10": 257.7, "r²SCAN": 266.2, "PBEsol": 240.2, "LDA": 242.1, "HSE06": 268.4}, {"member": "1%", "r²SCAN+rVV10": 203.7, "r²SCAN": 213.7, "PBEsol": 187.4, "LDA": 186.8, "HSE06": 214.9}, {"member": "2%", "r²SCAN+rVV10": 157.0, "r²SCAN": 167.7, "PBEsol": 142.0, "LDA": 139.8, "HSE06": 168.1}, {"member": "3%", "r²SCAN+rVV10": 117.1, "r²SCAN": 127.9, "PBEsol": 103.2, "LDA": 100.3, "HSE06": 127.6}], "agreement": {"margin": 2.0, "all methods": {"on_each_member's_sign": {"agree": 7, "disagree": 0}, "on_each_pair's_order": {"agree": 21, "disagree": 0}}, "r²SCAN against r²SCAN+rVV10": {"on_each_member's_sign": {"agree": 7, "disagree": 0}, "on_each_pair's_order": {"agree": 21, "disagree": 0}, "mean_difference": 6.21, "mean_absolute_difference_as_percent_of_the_mean_size": 2.8, "mean_absolute_difference_in_changes_between_members_as_percent_of_their_mean_size": 4.2}, "PBEsol against r²SCAN+rVV10": {"on_each_member's_sign": {"agree": 7, "disagree": 0}, "on_each_pair's_order": {"agree": 21, "disagree": 0}, "mean_difference": -17.8, "mean_absolute_difference_as_percent_of_the_mean_size": 6.5, "mean_absolute_difference_in_changes_between_members_as_percent_of_their_mean_size": 2.5}, "LDA against r²SCAN+rVV10": {"on_each_member's_sign": {"agree": 7, "disagree": 0}, "on_each_pair's_order": {"agree": 21, "disagree": 0}, "mean_difference": -14.2, "mean_absolute_difference_as_percent_of_the_mean_size": 5.2, "mean_absolute_difference_in_changes_between_members_as_percent_of_their_mean_size": 2.5}, "HSE06 against r²SCAN+rVV10": {"on_each_member's_sign": {"agree": 7, "disagree": 0}, "on_each_pair's_order": {"agree": 21, "disagree": 0}, "mean_difference": 8.67, "mean_absolute_difference_as_percent_of_the_mean_size": 3.2, "mean_absolute_difference_in_changes_between_members_as_percent_of_their_mean_size": 2.5}}}, {"quantity": "the barrier on the lowest free path found, in meV per formula unit", "methods_and_checks": ["DFT, from structures that the learned potential PET-MAD proposed. Each semilocal functional has its own relaxations, and any other method is a single point on those of r²SCAN+rVV10. A film is a bulk cell, strained from its own composition's stress-free wurtzite phase. A barrier is its top over the starting state, so it leaves out the larger climb from any lower structure on the way. On a free path the rows of atoms needn't reverse in step, so its barrier depends on the cell's size. The main method is r²SCAN+rVV10. The other methods have only the saddle that is highest in the main one. Barriers have no measured values. The nearest checks against measurements follow, for r²SCAN+rVV10. The steepest slope of a uniform reversal's energy against its polarisation, in stress-free cells, against alloy films' coercive fields: 4.0 times as large on 9 values (mark 50%). This missed our marks. In clamped AlScN it's 6 times. Films switch by nuclei and moving walls. That slope's relative changes, against those of coercive fields: the changes are 39% off; 12 of 14 go the right way. This met our marks."], "members": [{"member": "-3%", "r²SCAN+rVV10": 84.4, "r²SCAN": 77.4, "PBEsol": 78.2, "LDA": 85.0, "HSE06": 73.2}, {"member": "-2%", "r²SCAN+rVV10": 78.0, "r²SCAN": 71.7, "PBEsol": 71.8, "LDA": 77.7, "HSE06": 67.7}, {"member": "-1%", "r²SCAN+rVV10": 79.6, "r²SCAN": 76.0, "PBEsol": 74.0, "LDA": 78.5, "HSE06": 74.3}, {"member": "0%", "r²SCAN+rVV10": 74.8, "r²SCAN": 70.4, "PBEsol": 69.5, "LDA": 74.0, "HSE06": 67.9}, {"member": "1%", "r²SCAN+rVV10": 69.8, "r²SCAN": 67.1, "PBEsol": 65.3, "LDA": 68.1, "HSE06": 65.8}, {"member": "2%", "r²SCAN+rVV10": 59.9, "r²SCAN": 58.9, "PBEsol": 56.0, "LDA": 56.7, "HSE06": 58.1}, {"member": "3%", "r²SCAN+rVV10": 50.3, "r²SCAN": 51.3, "PBEsol": 46.3, "LDA": 46.2, "HSE06": 51.5}], "agreement": {"margin": 2.0, "all methods": {"on_each_member's_sign": {"agree": 7, "disagree": 0}, "on_each_pair's_order": {"agree": 17, "disagree": 0, "too_close_to_tell": 4}}, "r²SCAN against r²SCAN+rVV10": {"on_each_member's_sign": {"agree": 7, "disagree": 0}, "on_each_pair's_order": {"agree": 18, "disagree": 0, "too_close_to_tell": 3}, "mean_difference": -3.43, "mean_absolute_difference_as_percent_of_the_mean_size": 5.2, "mean_absolute_difference_in_changes_between_members_as_percent_of_their_mean_size": 24.2}, "PBEsol against r²SCAN+rVV10": {"on_each_member's_sign": {"agree": 7, "disagree": 0}, "on_each_pair's_order": {"agree": 20, "disagree": 0, "too_close_to_tell": 1}, "mean_difference": -5.1, "mean_absolute_difference_as_percent_of_the_mean_size": 7.2, "mean_absolute_difference_in_changes_between_members_as_percent_of_their_mean_size": 8.3}, "LDA against r²SCAN+rVV10": {"on_each_member's_sign": {"agree": 7, "disagree": 0}, "on_each_pair's_order": {"agree": 20, "disagree": 0, "too_close_to_tell": 1}, "mean_difference": -1.51, "mean_absolute_difference_as_percent_of_the_mean_size": 2.4, "mean_absolute_difference_in_changes_between_members_as_percent_of_their_mean_size": 13.9}, "HSE06 against r²SCAN+rVV10": {"on_each_member's_sign": {"agree": 7, "disagree": 0}, "on_each_pair's_order": {"agree": 17, "disagree": 0, "too_close_to_tell": 4}, "mean_difference": -5.47, "mean_absolute_difference_as_percent_of_the_mean_size": 8.2, "mean_absolute_difference_in_changes_between_members_as_percent_of_their_mean_size": 38.1}}}, {"quantity": "the polarisation that reverses by the layered hexagonal structure, in μC/cm²", "methods_and_checks": ["DFT, from structures that the learned potential PET-MAD proposed. Each semilocal functional has its own relaxations, and any other method is a single point on those of r²SCAN+rVV10. A film is a bulk cell, strained from its own composition's stress-free wurtzite phase. The nearest checks against measurements follow, for r²SCAN+rVV10. The polarisation, against the remanent one of AlScN, AlBN, AlYN, AlGdN, GaScN and ZnMgO films: 7% off on 15 values (mark 10%); the changes are 37% off; 6 of 6 go the right way. This met our marks."], "members": [{"member": "-3%", "r²SCAN+rVV10": 127.4, "r²SCAN": 127.1, "PBEsol": 127.6, "LDA": 129.8}, {"member": "-2%", "r²SCAN+rVV10": 122.4, "r²SCAN": 122.3, "PBEsol": 122.6, "LDA": 124.6}, {"member": "-1%", "r²SCAN+rVV10": 117.1, "r²SCAN": 117.3, "PBEsol": 117.4, "LDA": 119.0}, {"member": "0%", "r²SCAN+rVV10": 111.4, "r²SCAN": 111.9, "PBEsol": 111.7, "LDA": 112.9}, {"member": "1%", "r²SCAN+rVV10": 105.1, "r²SCAN": 106.0, "PBEsol": 105.4, "LDA": 106.1}, {"member": "2%", "r²SCAN+rVV10": 98.0, "r²SCAN": 99.5, "PBEsol": 98.2, "LDA": 98.1}, {"member": "3%", "r²SCAN+rVV10": 90.0, "r²SCAN": 92.1, "PBEsol": 90.0, "LDA": 89.3}], "agreement": {"margin": 0.3, "all methods": {"on_each_member's_sign": {"agree": 7, "disagree": 0}, "on_each_pair's_order": {"agree": 21, "disagree": 0}}, "r²SCAN against r²SCAN+rVV10": {"on_each_member's_sign": {"agree": 7, "disagree": 0}, "on_each_pair's_order": {"agree": 21, "disagree": 0}, "mean_difference": 0.686, "mean_absolute_difference_as_percent_of_the_mean_size": 0.7, "mean_absolute_difference_in_changes_between_members_as_percent_of_their_mean_size": 6.4}, "PBEsol against r²SCAN+rVV10": {"on_each_member's_sign": {"agree": 7, "disagree": 0}, "on_each_pair's_order": {"agree": 21, "disagree": 0}, "mean_difference": 0.214, "mean_absolute_difference_as_percent_of_the_mean_size": 0.2, "mean_absolute_difference_in_changes_between_members_as_percent_of_their_mean_size": 0.7}, "LDA against r²SCAN+rVV10": {"on_each_member's_sign": {"agree": 7, "disagree": 0}, "on_each_pair's_order": {"agree": 21, "disagree": 0}, "mean_difference": 1.2, "mean_absolute_difference_as_percent_of_the_mean_size": 1.3, "mean_absolute_difference_in_changes_between_members_as_percent_of_their_mean_size": 8.3}}}]}